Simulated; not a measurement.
{"material": "amorphous Hf₈₈Si₁₂ oxide", "nominal_atomic_percent": {"Hf": 29.33, "O": 66.67, "Si": 4.0}, "how_its_cells_were_made": "The learned potential PET-MAD-S 1.6 cooled 6 melts of about 99 atoms (starting temperature 4100 to 4500 K) at 91 to 99 K/ps, with its pressure corrected to DFT's, to 45% of their starting temperature, and then to 300 K in a few ps. VASP, in r²SCAN+rVV10 without spin, then relaxed each glass's atoms and volume at 0 K. Springs kept the hot anions from pairing. So fast a quench leaves more disorder than a real glass has, and the composition may really crystallise or unmix.", "cell": "Number 1 of 6. One cell's values scatter about the glass's.", "atoms_in_the_cell": {"Hf": 29, "O": 66, "Si": 4}, "structure": {"method": "A learned potential's quench, last relaxed in r²SCAN+rVV10 by our DFT code.", "cubic_cell_side_angstrom": 10.72, "positions_angstrom": {"Hf": [[8.99, 9.29, 10.56], [6.86, 3.72, 9.75], [6.62, 0.6, 0.69], [3.9, 4.9, 0.95], [5.22, 6.44, 3.66], [7.97, 3.95, 2.18], [3.83, 2.33, 9.14], [4.69, 4.91, 6.89], [1.31, 2.98, 6.77], [9.51, 9.09, 3.11], [9.95, 2.06, 9.02], [9.57, 0.86, 5.63], [8.46, 4.08, 6.73], [0.05, 5.66, 4.44], [6.1, 10.64, 8.24], [9.74, 1.17, 1.43], [9.68, 6.18, 0.31], [0.55, 3.7, 1.66], [6.95, 7.21, 8.44], [3.13, 3.95, 4.06], [1.74, 5.22, 9.22], [2.15, 10.27, 0.4], [10.71, 7.22, 7.43], [3.73, 0.95, 5.81], [4.59, 10.15, 3.08], [2.2, 7.97, 4.4], [3.59, 7.91, 8.95], [6.24, 2.42, 5.02], [1.41, 0.47, 3.65]], "O": [[5.75, 1.51, 9.71], [9.56, 7.94, 1.38], [9.96, 5.23, 2.32], [1.02, 1.61, 2.04], [9.97, 0.4, 3.59], [6.65, 2.99, 3.25], [8.3, 10.32, 1.73], [7.19, 5.9, 2.76], [5.84, 9.1, 1.72], [8.16, 2.83, 8.46], [3.91, 5.73, 5.11], [3.28, 6.24, 10.18], [10.52, 6.14, 9.14], [2.92, 10.05, 4.91], [4.62, 4.68, 2.94], [4.76, 6.74, 1.6], [2.97, 3.74, 10.2], [1.22, 4.03, 4.91], [5.61, 7.63, 9.99], [8.13, 2.17, 5.47], [4.44, 9.71, 8.28], [0.86, 1.21, 5.52], [0.71, 9.08, 3.65], [4.3, 3.11, 5.55], [2.9, 1.84, 4.09], [8.72, 7.77, 7.08], [5.21, 3.8, 8.54], [10.01, 2.58, 6.84], [6.73, 6.85, 5.01], [0.83, 5.22, 0.38], [5.62, 4.12, 0.51], [8.25, 4.79, 0.23], [8.52, 9.6, 4.97], [6.5, 4.18, 6.08], [8.28, 7.44, 9.94], [7.7, 2.31, 0.82], [4.18, 8.15, 3.78], [5.11, 0.85, 1.82], [0.62, 9.2, 6.83], [2.0, 6.98, 8.09], [10.07, 5.38, 6.56], [2.98, 1.08, 10.39], [0.99, 6.99, 5.64], [10.43, 2.69, 0.14], [1.66, 6.39, 3.34], [1.99, 9.41, 9.21], [10.26, 8.92, 9.03], [0.49, 0.69, 8.34], [4.96, 6.73, 7.73], [2.75, 4.41, 7.43], [0.15, 10.14, 0.9], [8.66, 4.84, 4.61], [5.5, 1.26, 6.91], [2.47, 3.91, 2.15], [2.74, 10.19, 2.34], [7.47, 5.3, 8.26], [9.56, 2.83, 2.64], [7.05, 9.9, 9.93], [9.14, 0.61, 10.17], [3.66, 8.8, 0.24], [9.25, 7.24, 4.06], [6.66, 8.96, 7.12], [5.37, 0.56, 4.54], [8.58, 10.62, 7.21], [0.72, 3.49, 8.61], [2.82, 1.73, 7.45]], "Si": [[7.96, 6.25, 4.17], [8.16, 9.19, 6.51], [5.05, 8.07, 0.73], [0.7, 9.83, 8.3]]}}, "density": {"method": "The volume that VASP's r²SCAN+rVV10 gave after the learned potential's quench.", "known_error": "It was 4% from the measured density (root mean square) in 45 oxide glasses and dense films.", "g_per_cm3": 8.55}, "thermal_conductivity": {"method": "Calculated by the harmonic theory of Allen and Feldman, in r²SCAN+rVV10 without spin, by our plane-wave PAW DFT code. That relaxed the cell's atoms again at its volume, to 0.003 eV/Å, and found its force constants by perturbation theory, at 500 eV and Γ. They were interpolated to 4×4×4 wavevectors, with the long-ranged forces of the Born charges. A mode's diffusivity sums its couplings to the others by the heat flux, and we gave that sum's delta function a Gaussian's standard deviation of 1.2 meV, which is four spacings of the lower half of the modes. The modes have Bose–Einstein statistics, and the structure is frozen at every temperature. Anharmonicity, the long free paths of sound waves, any electrons' heat and a film's interfaces are left out.", "known_error": "It usually reads low, and it failed its check on films. For about 55 bulk oxide glasses at room temperature, it gave a median 0.8 of the measured value, and 0.65 to 1.1 for eight in ten. About a quarter of those were measured as diffusivities, which we multiplied by our own heat capacities. For 19 oxide and nitride films the median was 0.8 too, but that range was 0.5 to 1.6, and it predicted the changes between one laboratory's films no better than assuming none. In–Zn and In–Ga–Zn oxides read 0.45 to 0.75, and no oxide of Hf or Zr could be checked. Other temperatures are nearly unchecked, and the cold values can be much lower still, as Si₃N₄'s was at 100 K.", "at_300_k_w_per_m_k": 0.777, "along_x_y_and_z_at_300_k_w_per_m_k": [0.8, 0.786, 0.744], "by_temperature_w_per_m_k": {"100 K": 0.386, "150 K": 0.528, "200 K": 0.637, "250 K": 0.718, "300 K": 0.777, "400 K": 0.852, "500 K": 0.895, "600 K": 0.921}}, "dielectric_response": {"method": "Perturbation theory in r²SCAN+rVV10 by our DFT code, on a shifted 2×2×2 mesh, with the ions' part from the harmonic modes at Γ. One soft mode can dominate that part in a cell.", "known_error": "These weren't themselves checked against measurements. In 356 oxide cells both constants were a median 2% above those of a method in VASP, whose static constant erred by about 25% against measured oxides. That one was 1.6 to 1.8 times too high for five of nine films with much La or Zr, and only 0.4 to 0.6 of the four highest measured constants, those of Nb₂O₅, SrTa₂O₆, LaLuO₃ and a bismuth borate.", "electronic_dielectric_constant": 4.09, "static_dielectric_constant": 16.2, "mean_born_charges_e": {"Hf": 4.91, "O": -2.36, "Si": 3.31}}, "run_times": ["r²SCAN+rVV10 relaxation, perturbation theory with a field and Allen–Feldman sums in our DFT code (99 atoms): 713 s on 16 vCPUs (AMD EPYC)."]}